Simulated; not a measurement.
{"formula": "BaMg2Ge2", "space_group": "I4/mmm", "property": "optical response and colour of a metal", "method": {"name": "r²SCAN", "program": "dft", "known_error": "In our tests on 21 metals, its reflectance near 633 nm missed the measured one by 4 percentage points in the median, but by 19 to 28 in copper, TiN and AuAl₂, and in an earlier test by 38 in VN."}, "notes": ["The spectrum is that of independent particles, without local fields or spin–orbit coupling. The free electrons' damping isn't calculated, but taken as 0.1 eV. The transitions between bands are smeared by 0.1 eV, and their lifetimes, which would smooth peaks and dips, are left out.", "A reflectance is a flat surface's at normal incidence, and the colour is that of its mirror reflection in daylight. They and ε are means over polarisations. The film is free-standing and has that mean ε, and the sunlight is AM1.5G. The sphere is far smaller than the wavelength, and a value for a range is a mean over photon energy.", "The lowest plasmon is taken as the first energy at which ε₁ rises through zero with an ε₂ under 2, or under 5 if that zero is sharp. The strongest peak of energy loss can lie far higher. Over 8 eV ε₁ often grazes zero, so the plasmon can be many eV wide, and another zero could have counted. Its energy hasn't been tested against measurement."], "caution": "The crystal's structure or ground state is in some doubt; see the notes after the results.", "structure": {"cell": {"a": 4.667, "c": 11.348}, "sites": [["Ba", "2a", 0, 0, 0], ["Mg", "4d", 0, 0.5, 0.25], ["Ge", "4e", 0, 0, 0.3839]], "relaxed_in": "r²SCAN", "starting_structure": "a measured one from the Crystallography Open Database"}, "values": {"unscreened_plasma_energy_of_free_electrons_eV": 1.99, "polarisation_of_plasmon_and_onset": "none, as they are those of the mean ε", "lowest_plasmon_eV": 12.05, "interband_onset_eV": null, "reflectance_percent": {"450 nm": 50, "550 nm": 48, "633 nm": 48, "650 nm": 49}, "permittivity_at_633_nm": {"ε1": 11, "ε2": 18}, "interband_ε2": {"0.5 eV": 8.6, "0.75 eV": 11, "1 eV": 10, "1.25 eV": 19, "1.5 eV": 17, "2 eV": 18, "3 eV": 16, "5 eV": 7.2}, "colour_CIELAB": {"L*": 75, "a*": 1, "b*": -1, "C*": 2}, "sunlight_absorbed_by_an_opaque_piece_percent": 54, "daylight_through_a_10_nm_film_percent": 24, "width_of_hyperbolic_range_eV": 0.0, "absorption_of_a_small_sphere_in_water_um2_per_um3": {"400 to 700 nm": 12, "700 to 1350 nm": 2.9}, "mean_interband_ε2_from_800_to_2500_nm": 13}, "ground_state": {"method": "r²SCAN", "program": "dft", "energy_above_hull_meV_per_atom": 0, "magnetic_order": "none"}, "notes_on_the_results": {"notes": ["The mean ε₁ first rises through zero at 0.43 eV, but with an ε₂ of 14 that is too damped to count as a plasmon. The lowest zero that is sharp, or has little loss, is the plasmon at 12.05 eV.", "Up to 8 eV, the mean ε₂ of the transitions between bands has local peaks of 19 at 1.4 eV and 19 at 2.2 eV. It is already over 1 at 0.3 eV, the lowest energy that is looked at, so no onset is given. A clear window, in which it stays under 1 just above the plasmon, is looked for only where the plasmon lies under 5 eV.", "At 633 nm, depending on the polarisation, it reflects 47% across c and 52% along c, a contrast of 5 points.", "The absorption of a small sphere of it in water has no strong, clear peak between 0.5 and 5 eV, but rises to 71 μm² per μm³ by 5 eV. The sphere's plasmon needs ε₁ near −3.5 and a small ε₂.", "From 2.85 eV to 4.14 eV, ε₁ is negative for one polarisation and positive for another, and that is the widest of several such stretches. But to count as hyperbolic it has to be larger in size than ε₂ in both, and no such range is 0.05 eV wide. Within that stretch it comes nearest at 3.04 eV, where ε is 2.1 + 15i across c and −2.4 + 17i along c.", "The remaining notes are on the crystal's structure and ground state.", "Learned potentials relaxed some other structures of this formula and put them higher, and DFT didn't calculate them, so one may still be lower."]}, "run_times": {"this_property": ["r²SCAN single point with independent-particle optics (5 atoms, 512 k-points, 40 empty bands): 97 s on 4 vCPUs (AMD EPYC)."]}}